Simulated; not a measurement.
{"formula": "SbP4O12", "space_group": "C2/c", "property": "Mössbauer parameters", "of": {"nucleus": "121Sb"}, "method": {"name": "r²SCAN", "program": "dft", "known_error": "In our tests its isomer shifts missed 16 measured ones by 0.5 mm/s on average, and its quadrupole couplings missed 83 measured ones of various elements, three of them Sb's, by 10% in the median."}, "notes": ["The parameters are for atoms at rest. Velocities are for the γ ray of 37.13 keV. The coupling is eQVzz, for the ground level's tabulated quadrupole moment Q of −543 mb (Stone, IAEA, INDC(NDS)-0833, 2021).", "The hyperfine field rests on the calculated magnetic order, leaves out its orbital and dipolar parts, and isn't given as a value. At Sb in Pd₂MnSb it was 15% too large (Phys. Rev. C 13, OSTI 7362589).", "The isomer shift is against InSb, from the density at the nucleus by a straight line that is fitted to the measured shifts of 16 sites. In our tests that line put InSb itself at +0.47 mm/s, and not at zero. How well it ranks similar crystals hasn't been tested.", "Spin–orbit coupling is left out, which can move the gradients at and beside Sb. In our tests it moved some heavy elements' by next to nothing, and Bi's in Bi₂Se₃ by over half.", "The gradients are those of the magnetic state, whose order, uneven filling of the orbitals or slight distortion can give a site a gradient or an asymmetry that the structure's symmetry forbids.", "Where the asymmetry is near 1, the signs and Vzz's axis say little.", "The remaining notes are on the crystal's structure and ground state.", "r²SCAN can choose the wrong magnetic order, or give one to a crystal that really has none."], "caution": "The crystal's structure or ground state is in some doubt; see the notes after the results.", "structure": {"cell": {"a": 15.633, "b": 7.065, "c": 9.123, "beta": 124.24}, "sites": [["Sb", "4e", 0, 0.1996, 0.25], ["P", "8f", 0.1369, 0.4709, 0.1243], ["P", "8f", 0.1423, 0.1314, 0.6866], ["O", "8f", 0.0586, 0.0478, 0.6968], ["O", "8f", 0.0641, 0.4897, 0.4326], ["O", "8f", 0.1217, 0.3015, 0.2069], ["O", "8f", 0.131, 0.1171, 0.5112], ["O", "8f", 0.1525, 0.3478, 0.742], ["O", "8f", 0.25, 0.451, 0.1609]], "relaxed_in": "r²SCAN", "starting_structure": "a calculated one from the Materials Project"}, "values": {"sites": {"Sb": {"isomer_shift_mm_per_s": -3.58, "quadrupole_coupling_mm_per_s": -1.12, "Vzz_1e21_V_per_m2": 2.55, "asymmetry": 0.89, "Vzz_axis": "at 55° to its shortest bond (to O)", "contact_hyperfine_field_T": null}}}, "ground_state": {"method": "r²SCAN", "program": "dft", "energy_above_hull_meV_per_atom": 42, "magnetic_order": "antiferromagnetic"}, "notes_on_the_results": {"notes": ["At Sb the calculation gives a contact hyperfine field of size 882.7 T.", "By Löwdin's projections, Sb's valence shell holds 1.50 s and 1.55 p electrons, of which the p orbital along the axis of Vzz holds 0.51 electrons, and the two across it 0.52 each on average. These counts move charge from anions to cations, so they compare only between sites with like neighbours, and to about 0.03 electron. In our tests an imbalance of under 0.2 electron followed the gradient poorly. In a few test crystals an s electron was worth about −19 mm/s of shift, and a p electron +1.", "The remaining notes are on the crystal's structure and ground state.", "Learned potentials relaxed some other structures of this formula and put them higher, and DFT didn't calculate them, so one may still be lower.", "Where a spin is spread over several atoms, as here, the gap in r²SCAN was typically about half of HSE06's in our tests.", "By the formula's charges, its Sb has a partly filled s shell, so in the real crystal those ions may split into two valences, and have no moments. In our tests the lowest forms of BaBiO₃, SrBiO₃ and BiO₂ had two Bi sites and no moments."]}, "run_times": {"this_property": ["r²SCAN single point with electric field gradients (68 atoms, 64 k-points, spin-polarised): 90 s on 16 vCPUs (AMD EPYC).", "r²SCAN single point (68 atoms, 64 k-points, spin-polarised): 2.4 min on 16 vCPUs (AMD EPYC).", "Together these used 62 vCPU-minutes."]}}